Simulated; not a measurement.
{"formula": "Sc2RuAu", "space_group": "P4/mmm", "property": "orbital make-up of the electronic states", "method": {"name": "r²SCAN, with Löwdin's projections of the states", "program": "our DFT code", "known_error": "In our tests on 61 crystals, our DFT code and VASP agreed within 0.05 eV on a centre and 1 point on a share nine times in ten, but another choice of orbitals often changes a share by 10 to 60% of itself, and typically moves a centre by 0.1 eV, or by 0.3 for an early metal's d and 0.7 for a metal's p."}, "notes": ["Our DFT code projects the states on free atoms' orbitals, made orthogonal by Löwdin's method, and our own script averages over energy, so counts and shares are approximate.", "A shell's centre is the mean energy of the middle 80% of its filled states, over all its element's atoms, and its marks are the means around their 10% and 90% points. Its count includes its share of the bonds, so a formally empty shell has one too.", "Energies are from the Fermi level, and states are counted down to −12 eV, or −17 for Sc 3d. A shell may have gaps between its marks, so its centre is a mean and needn't be a level. Weight in a distant band can pull a mark far out, and the centre too.", "Densities of states are of both spins, and are converged to about 5%, except beside narrow peaks and in dips. Those at the Fermi level are averaged over about 0.1 eV, so beside a steep edge they take in its tail.", "The rest of the states lies in shells that aren't named, such as most elements' outer s, or in no orbital, as between the atoms. Most metals' empty p shells aren't projected on, so their neighbours' counts and shares take in part of that weight.", "The d shell of Sc is wide enough to take in part of the neighbours' states, so its weight in the filled states and at the Fermi level can be too high.", "These states are calculated without spin–orbit coupling, which would split Au 5d."], "values": {"filled_shells": {"Sc 3d": {"electrons_per_atom": 1.8, "centre_eV": -2.27, "lower_mark_eV": -5.2, "upper_mark_eV": -0.5}, "Ru 4d": {"electrons_per_atom": 7.5, "centre_eV": -2.15, "lower_mark_eV": -3.3, "upper_mark_eV": -1.2}, "Au 5d": {"electrons_per_atom": 9.6, "centre_eV": -5.35, "lower_mark_eV": -6.0, "upper_mark_eV": -4.1}}, "states_at_the_fermi_level_per_eV_per_atom": 0.51, "mean_states_per_eV_per_atom_in_ranges_from_the_fermi_level": {"−1.5 to 0 eV": 0.6, "−0.3 to 0 eV": 0.49, "0 to 0.3 eV": 0.52, "0 to 1.5 eV": 0.69}, "shares_at_the_fermi_level_percent": {"Sc 3d": 42, "Ru 4d": 16, "Au 5d": 4, "the rest": 37}, "states_at_the_fermi_level_per_eV_per_atom_of_its_element": {"Sc 3d": 0.43, "Ru 4d": 0.33, "Au 5d": 0.09}}, "structure": {"cell": {"a": 3.27, "c": 6.651}, "sites": [["Sc", "2g", 0, 0, 0.2302], ["Ru", "1c", 0.5, 0.5, 0], ["Au", "1d", 0.5, 0.5, 0.5]], "relaxed_in": "r²SCAN", "starting_structure": "a calculated one from the Alexandria database"}, "ground_state": {"method": "r²SCAN", "program": "our DFT code", "energy_above_hull_meV_per_atom": 0, "magnetic_order": "none"}, "notes_on_the_results": {"notes": ["Within 1.5 eV of the Fermi level the density of states, per eV and atom and averaged over about 0.1 eV, is highest (1.27) at the lower end of that range. Within 1.5 eV of the Fermi level it is lowest (0.32) at −0.55 eV."]}, "run_times": {"this_property": ["Our DFT code, r²SCAN single point with density of states (4 atoms, 726 k-points, 4,000-point k-mesh for the density of states): 21 s on 4 vCPUs (AMD EPYC)."]}}